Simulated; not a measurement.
{"formula": "Li8TaNb7O24", "space_group": "R3", "property": "point defect", "of": {"defect": "Ti on Nb's site", "site": ["Nb", "9b", 0.1666, 0.8334, 0.1135]}, "method": {"name": "HSE06 supercell at one k-point, with the atoms relaxed from where r²SCAN left them after a search in PBEsol, and corrected for its size, with r²SCAN's changes of energy in a larger supercell of 160 atoms", "program": "VASP 6.6.1, with our DFT code for the band gap and the permittivities, and pydefect 0.10.1 for the correction", "known_error": "Only two deep acceptors' levels were checked, which were 0.06 and 0.13 eV deeper than measured; those tests had no larger supercell and no relaxation in the hybrid."}, "notes": ["Where Ti has a partly filled d or f shell, its levels are less sure, since its starting structures and spins are r²SCAN's, and a hybrid too can misplace such a shell.", "But for a few atoms, the crystal's cell is nearly 4 copies of a smaller one. The smaller cell's bands and phonon branches are folded into this one's zone, so a gap may be direct, or a state or mode lie at Γ, only by that folding.", "This Ti has no valence electron left to give once the defect's charge is −1, so at +3 the further holes are on the host's atoms, some of which may have formed a new bond. Only the nearest neighbours are listed, so longer bonds may be left out. An element's sites are numbered in the order in which the structure lists them.", "In such a compound of Nb and Ta, HSE06's gap may be too wide as well as too narrow, and the levels' depths err with it.", "The remaining notes are on the crystal's structure and ground state.", "In a wide-gap oxide of Ti, V, Nb, Ta, Mo or W, the gap in r²SCAN is typically 0 to 15% below the measured edge of absorption, by our tests."], "caution": "Some of these results are doubtful; see the notes after them.", "structure": {"cell": {"a": 10.274, "c": 13.874}, "sites": [["Li", "3a", 0, 0, 0], ["Li", "3a", 0, 0, 0.4978], ["Li", "9b", 0.0001, 0.4999, 0.4984], ["Li", "9b", 0.1666, 0.8326, 0.3323], ["Ta", "3a", 0, 0, 0.7836], ["Nb", "3a", 0, 0, 0.2802], ["Nb", "9b", 0.0021, 0.5017, 0.281], ["Nb", "9b", 0.1666, 0.8334, 0.1135], ["O", "9b", 0.0222, 0.1717, 0.2171], ["O", "9b", 0.022, 0.3508, 0.7168], ["O", "9b", 0.0225, 0.6721, 0.2174], ["O", "9b", 0.0237, 0.8515, 0.7173], ["O", "9b", 0.1494, 0.4777, 0.217], ["O", "9b", 0.1497, 0.6719, 0.7173], ["O", "9b", 0.1616, 0.0185, 0.8834], ["O", "9b", 0.1615, 0.1445, 0.3839]], "relaxed_in": "r²SCAN", "starting_structure": "an ordered model of a disordered alloy, made by putting other elements into a structure from the Materials Project or the Crystallography Open Database and relaxing it with the learned potential PET-OMat"}, "values": {"host_band_gap_eV": 5.13, "stable_charges": [3, 2, -1], "further_charges_may_be_stable": true, "transition_levels": [{"charges": "+3/+2", "above_valence_band_eV": 1.29, "below_conduction_band_eV": 3.84}, {"charges": "+2/-1", "above_valence_band_eV": 1.34, "below_conduction_band_eV": 3.78}]}, "ground_state": {"method": "r²SCAN", "program": "our DFT code", "energy_above_hull_meV_per_atom": 0, "magnetic_order": "none"}, "notes_on_the_results": {"notes": ["Charges from +3 to −1 were calculated, in a supercell of 80 atoms whose images lie 10.3 Å apart. There, at one mean-value k-point, away from Γ, VASP relaxed 115 defect structures with PBEsol, and then, with r²SCAN, the best at each charge that the defect held. A relaxation stops, often at its first step in the second functional, once it is predicted to gain under 4 meV more in the first or 8 meV in the second, and that gain is counted. One that runs out of steps may have up to 50 meV left. The size correction (after Kumagai and Oba) uses a static permittivity of 25 to 40 by axis. Each of three sites of Nb had its own search through the charges. The numbers here are for the site Nb3, on which the defect costs least in r²SCAN, to within 0.05 eV, at a charge of +2.", "VASP then relaxed the perfect cell and five of the defect's structures in HSE06, on the same lattice. The perfect cell's atoms moved by up to 0.03 Å, which gained 0.15 eV, and the defect's structures were given the same moves beforehand. The valence-band top is the perfect cell's highest level, moved by r²SCAN's step from its k-point to the true top. The gap of 5.13 eV is HSE06's by our DFT code on r²SCAN's structure, plus the 0.09 eV by which relaxing widened it at the cell's k-point. These values leave out spin–orbit coupling, which narrows the ground state's gap by 0.05 eV.", "With r²SCAN, VASP also relaxed the states that are stable or nearly so in a larger supercell, of 160 atoms whose images lie 12.7 Å apart, and corrected them likewise. That changed their energies by +0.24 eV at +3, +0.18 eV at +2, +0.08 eV at +1, +0.01 eV at 0 and +0.03 eV at −1. HSE06 wasn't run in that cell, and its energies at those charges are given the same changes.", "As the Fermi level rises through the gap, the defect's charge goes from +3 to +2, then −1. (+3/+2) lies 1.29 eV above the valence-band top and 3.84 eV below the conduction-band bottom. (+2/−1) lies 1.34 eV above the valence-band top and 3.78 eV below the conduction-band bottom. It takes more than one electron at once (negative U), and there the charge +1 lies 0.00 eV higher and 0 lies 0.27 eV higher.", "Counting from the valence-band top, the study from r²SCAN's energies, in HSE06's gap of 5.04 eV on r²SCAN's structure, has (+3/+2) at 1.05 eV; (+2/−1) at 1.24 eV.", "At a charge of −1, it has 6 O at 1.84 to 2.14 Å, where Nb had 6 O at 1.86 to 2.13 Å. At a charge of +2, with one unpaired electron and 90% of the atoms' spin on two O, it has 6 O at 1.79 to 2.19 Å, where Nb had 6 O at 1.86 to 2.13 Å, and lies 0.4 Å off the site, and one O atom has moved 1.1 Å off its site. At a charge of +3, it has 5 O at 1.75 to 2.05 Å, where Nb had 6 O at 1.86 to 2.13 Å (of which 1 O is now 2.39 Å away), and lies 0.7 Å off the site, and one O atom has moved 1.5 Å off its site.", "The defect's own relaxation in HSE06 gained 0.05 eV at +3, 0.04 eV at +2, 0.03 eV at +1, 0.05 eV at 0 and 0.01 eV at −1.", "The following capture's numbers are only for information, and aren't settled, since one of its two states isn't counted as stable. At a charge of 0 the defect can capture an electron from the conduction-band bottom, which frees 4.05 eV. The atoms then move, by 2.6 amu^½ Å in mass-weighted distance, and give 1.64 eV to phonons, so the emission peaks at 2.41 eV. Of that relaxation, 0.39 eV is the correction for the cell's size, mostly for the ions' polarisation beyond it. The motion and its forces are only those within the cell. By the forces that set off that motion, the phonons' mean energy is 57 meV, and so the Huang–Rhys factor is 29. That makes the band 0.72 eV wide at half its height in the cold, and 0.81 eV at 300 K. The two states' parabolas cross 0.88 eV up, which is the classical barrier to capture without light. Any error in HSE06's gap passes into these energies. This capture is at the level (0/−1), 1.08 eV above the valence-band top and 4.05 eV below the conduction-band bottom. That isn't among the levels above, since the state at a charge of 0 misses being stable by 0.27 eV where it comes nearest. In that state, with one unpaired electron and 77% of the atoms' spin on one O, it has 6 O at 1.81 to 2.13 Å, where Nb had 6 O at 1.86 to 2.13 Å.", "The levels on the other sites are only for information, and are from r²SCAN's energies in the first supercell, counted from HSE06's valence-band top. On Nb2 it costs 0.01 eV more in mid-gap, and has (+3/+2) at 1.10 eV; (+2/−1) at 1.29 eV. On Nb1 it costs 0.02 eV more in mid-gap, and has (+3/+2) at 1.13 eV; (+2/−1) at 1.31 eV."]}, "run_times": {"this_property": ["Our DFT code, HSE06 single point with band energies (40 atoms, 3×3×3 k-mesh, bands at 6 k-points): 4.4 min on 16 vCPUs (AMD EPYC).", "Our DFT code, r²SCAN single point with band energies (40 atoms, 54 k-points, bands at 4 k-points): 17 s on 16 vCPUs (AMD EPYC).", "Our DFT code, r²SCAN DFPT Γ-point phonons, permittivity and Born charges with their ground state (40 atoms, 3×3×3 k-mesh, further k-points of its own for the field's response): 2.0 min on 16 vCPUs (AMD EPYC).", "pydefect, finite-size charge corrections, 125 runs: 1 to 4 s each on 4 vCPUs, summing to 4.5 min.", "Its runs, timed or not, include those on the perfect crystal, and the semilocal search for the defect's structures."]}}